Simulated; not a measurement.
{"formula": "RbK2PdF5", "space_group": "P4/mbm", "property": "orbital make-up of the electronic states", "method": {"name": "r²SCAN, with Löwdin's projections of the states", "program": "our DFT code", "known_error": "In our tests on 61 crystals, our DFT code and VASP agreed within 0.05 eV on a centre and 1 point on a share nine times in ten, but another choice of orbitals often changes a share by 10 to 60% of itself, and typically moves a centre by 0.1 eV, or by 0.3 for an early metal's d and 0.7 for a metal's p."}, "notes": ["Our DFT code projects the states on free atoms' orbitals, made orthogonal by Löwdin's method, and our own script averages over energy, so counts and shares are approximate.", "A shell's centre is the mean energy of the middle 80% of its filled states, over all its element's atoms, and its marks are the means around their 10% and 90% points. Its count includes its share of the bonds, so a formally empty shell has one too.", "What a shell has below the lowest energy that is counted, as in the 2s bands of N, O and F, is left out, so its count can be short.", "Energies are from the valence-band top, and states are counted down to −12 eV, or −17 for Rb 4p and K 3p. A shell may have gaps between its marks, so its centre is a mean and needn't be a level. Weight in a distant band can pull a mark far out, and the centre too.", "The shares of the highest filled and the lowest empty state are means over any states that are degenerate with them. Those within 0.3 eV can differ, since a flatter band nearby can outweigh that state.", "The rest of the states lies in shells that aren't named, such as most elements' outer s, or in no orbital, as between the atoms. Most metals' empty p shells aren't projected on, so their neighbours' counts and shares take in part of that weight.", "These states are calculated without spin–orbit coupling, which would split Rb 4p.", "The remaining notes are on the crystal's structure and ground state.", "In our tests on compounds of Rh, Ir, Pd, Pt or Au with oxygen or a halogen, the gap in r²SCAN was typically 30 to 50% narrower than HSE06's, which may itself be too wide."], "structure": {"cell": {"a": 7.154, "c": 6.215}, "sites": [["Rb", "2a", 0, 0, 0], ["K", "4h", 0.1725, 0.6725, 0.5], ["Pd", "2d", 0, 0.5, 0], ["F", "2b", 0, 0, 0.5], ["F", "8k", 0.363, 0.863, 0.2224]], "relaxed_in": "r²SCAN", "starting_structure": "a calculated one from the Materials Project"}, "values": {"filled_shells": {"Rb 4p": {"electrons_per_atom": 6.0, "centre_eV": -8.84, "lower_mark_eV": -8.9, "upper_mark_eV": -8.7}, "K 3p": {"electrons_per_atom": 6.0, "centre_eV": -10.89, "lower_mark_eV": -11.1, "upper_mark_eV": -10.7}, "Pd 4d": {"electrons_per_atom": 8.4, "centre_eV": -1.15, "lower_mark_eV": -4.9, "upper_mark_eV": 0.0}, "F 2p": {"electrons_per_atom": 5.7, "centre_eV": -2.79, "lower_mark_eV": -4.8, "upper_mark_eV": -0.5}}, "shares_within_0.3_eV_of_the_valence_band_top_percent": {"Pd 4d": 71, "F 2p": 25, "the rest": 4}, "shares_within_0.3_eV_of_the_conduction_band_bottom_percent": {"Pd 4d": 60, "F 2p": 34, "the rest": 5}, "shares_of_the_highest_filled_state_percent": {"Pd 4d": 67, "F 2p": 29, "the rest": 4}, "shares_of_the_lowest_empty_state_percent": {"Pd 4d": 60, "F 2p": 34, "the rest": 6}}, "ground_state": {"method": "r²SCAN", "program": "our DFT code", "energy_above_hull_meV_per_atom": 0, "magnetic_order": "none"}, "notes_on_the_results": {"notes": ["The highest energy at which Rb 4p holds most of the states is −8.68 eV, and the next band begins 3.25 eV above that. The highest energy at which K 3p holds most of the states is −10.58 eV, and the next band begins 1.65 eV above that."]}, "run_times": {"this_property": ["Our DFT code, r²SCAN single point with density of states (18 atoms, 4×4×4 k-mesh, 576-point k-mesh for the density of states): 18 s on 16 vCPUs (AMD EPYC)."]}}